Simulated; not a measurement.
{"formula": "Ce6CrSi2S14", "space_group": "P1", "property": "magnetic ground state among collinear orders", "method": {"name": "r²SCAN", "program": "dft", "known_error": "On compounds of Ce, Yb and the actinides in our tests, it told rightly whether a magnet has a net moment or is an antiferromagnet in 29 of 41, and gave moments to 30 of 43 that have no magnetic order. Its competing phases and elements may have used any of our builds. Put on one zero, their energies agreed within 0.13 meV per atom in nine of ten, but about one magnetic run in fifty ended in another state."}, "notes": ["The moments are spins alone, and a site's is that within a sphere whose radius is about 0.4 of its atom's shortest bond.", "A label such as Ce3 counts that element's sites, in the structure's order.", "r²SCAN leaves the 4f electron of trivalent Ce at the Fermi level, which can make an insulator a metal. A partly filled 4f shell has several states in r²SCAN, and a calculation can end in one that is up to 0.1 eV per atom above the lowest.", "Beside the open 4f shell of trivalent Ce, Eu or Yb, the gap in r²SCAN usually opens at the 4f levels, and was 4 to 8 times too narrow in our tests on five oxides.", "The moment on Ce is the spin alone, without the orbital moment, which opposes the spin and is usually larger."], "caution": "Some of these results are doubtful; see the notes after them.", "structure": {"cell": {"a": 5.757, "b": 10.175, "c": 10.282, "alpha": 119.43, "beta": 90.31, "gamma": 90.04}, "sites": [["Ce", "1a", 0, 0, 0], ["Ce", "1a", 0.0007, 0.5222, 0.1062], ["Ce", "1a", 0.0035, 0.4084, 0.5124], ["Ce", "1a", 0.5038, 0.876, 0.2346], ["Ce", "1a", 0.5061, 0.2876, 0.7477], ["Ce", "1a", 0.5084, 0.7658, 0.6432], ["Cr", "1a", 0.2387, 0.643, 0.8723], ["Si", "1a", 0.0933, 0.9753, 0.5419], ["Si", "1a", 0.5854, 0.3122, 0.2059], ["S", "1a", 0.0071, 0.7224, 0.7185], ["S", "1a", 0.009, 0.4084, 0.793], ["S", "1a", 0.2213, 0.3098, 0.2044], ["S", "1a", 0.231, 0.7552, 0.402], ["S", "1a", 0.2315, 0.1195, 0.4653], ["S", "1a", 0.233, 0.0531, 0.7602], ["S", "1a", 0.4696, 0.5614, 0.0256], ["S", "1a", 0.4696, 0.8782, 0.9576], ["S", "1a", 0.4858, 0.4778, 0.6196], ["S", "1a", 0.7241, 0.2354, 0.9879], ["S", "1a", 0.7253, 0.1657, 0.2795], ["S", "1a", 0.7261, 0.5322, 0.3468], ["S", "1a", 0.7288, 0.9776, 0.5439], ["S", "1a", 0.9912, 0.8109, 0.1282]], "relaxed_in": "r²SCAN", "starting_structure": "a guess, made by putting other elements into another crystal's structure, and relaxing or resizing it with learned potentials"}, "values": {"magnetic_order": "ferromagnetic", "kind_of_order_is_decided_in_this_method": false, "net_moment_μB_per_formula_unit": 10.0, "magnetisation_T": 0.22, "site_moments_μB": {"Ce3": 1.02, "Ce2": 1.01, "Ce1": 1.01, "Ce6": 1.01, "Ce5": 1.01, "Ce4": 1.02, "Cr": 3.3, "S7": -0.04, "S8": -0.04, "S1": -0.03, "S2": -0.04}, "list_of_orders": [{"order": "spins opposed in none of the Cr–Cr pairs at 5.76 Å, 1/3 of the Ce–Ce pairs at 4.28 Å and none at 4.85 Å", "energy_meV_per_magnetic_atom": -9.0}, {"order": "spins opposed in none of the Cr–Cr pairs at 5.76 Å, 1/3 of the Ce–Ce pairs at 4.28 Å and 2/3 at 4.85 Å", "energy_meV_per_magnetic_atom": -8.2}, {"order": "spins opposed in none of the Cr–Cr pairs at 5.76 Å, none of the Ce–Ce pairs at 4.28 Å and 2/3 at 4.85 Å", "energy_meV_per_magnetic_atom": -7.0}, {"order": "spins opposed in all of the Cr–Cr pairs at 5.76 Å, none of the Ce–Ce pairs at 4.28 Å and 2/3 at 4.85 Å", "energy_meV_per_magnetic_atom": -6.2}, {"order": "parallel spins", "energy_meV_per_magnetic_atom": 0}, {"order": "Ce opposed to Cr", "energy_meV_per_magnetic_atom": 16.1}]}, "ground_state": {"method": "r²SCAN", "program": "dft", "energy_above_hull_meV_per_atom": 0}, "notes_on_the_results": {"notes": ["By their coarse meshes of k-points, the list's energies can be several meV off.", "The crystal's relaxation began in space group P3 with 23 atoms in the primitive cell, and didn't keep that symmetry.", "The magnetic order is undecided, since an order that lay near or below parallel spins in rougher runs has no final run on this structure. The values are for the lowest that has one.", "This is the lowest state found from 32 collinear starts. The list's distances and energies, per Ce or Cr atom, are from rougher runs with fewer k-points, on the structure to which parallel spins first relaxed. With the two compared states relaxed and with the full k-points, the best other state (spins opposed in none of the Cr–Cr pairs at 5.76 Å, 1/3 of Ce–Ce at 4.28 Å and 2/3 at 4.85 Å) lies 1.1 meV per Ce or Cr atom higher. The list leaves out further states, from −6.5 up. In the list, the states at −9.0, −8.2, −7.0, 0 and +16.1 are metals.", "Parallel spins gain 16.9 meV per Ce or Cr atom by a distortion that changes the crystal's symmetry, to which an opposed order led. Much of that gain may come from another filling of the f orbitals, and not from the atoms' moves.", "Another order, which lay 7.0 meV per Ce or Cr atom below parallel spins in the rougher runs, has no final run on this state's structure. So their lead may be smaller."]}}